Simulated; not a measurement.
{"formula": "La8CoCu2", "space_group": "C2/m", "property": "altermagnetism and spin splitting", "method": {"name": "r²SCAN", "program": "dft", "known_error": "Its classing of a given order agreed with a second analysis for all 137 antiferromagnets in our tests, so it is as sure as the calculated order and structure."}, "notes": ["The remaining notes are on the crystal's structure and ground state.", "r²SCAN puts the magnetic metals Cr, Fe and Co too low in energy beside many of their compounds, so one that has been made can seem unstable, most of all where that element is among its competing phases.", "r²SCAN can give a metal moments that are too large, or that the real one lacks, and can choose the wrong order."], "values": {"is_altermagnet": false, "largest_spin_moment_within_a_sphere_μB": 1.6}, "structure": {"cell": {"a": 18.692, "b": 5.212, "c": 6.971, "beta": 107.68}, "sites": [["La", "4i", 0.0885, 0, 0.4594], ["La", "4i", 0.1709, 0, 0.9968], ["La", "4i", 0.3028, 0, 0.6575], ["La", "4i", 0.4727, 0, 0.1987], ["Co", "2a", 0, 0, 0], ["Cu", "4i", 0.3244, 0, 0.2622]], "relaxed_in": "r²SCAN", "starting_structure": "a guess, made by putting other elements into a known structure and scaling its cell"}, "ground_state": {"method": "r²SCAN", "program": "dft", "energy_above_hull_meV_per_atom": 45, "magnetic_order": "antiferromagnetic"}, "notes_on_the_results": {"notes": ["In the calculated order, spins are parallel out to 8.70 Å, and opposed in all of the Co–Co pairs at 9.70 Å and in all at 10.16 Å. The real crystal's pattern can be another.", "It isn't an altermagnet, since a translation takes one spin's atoms to the other's, which makes the two spins' bands the same at every k-point. None of the orders that were searched is one."]}}